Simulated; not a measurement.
{"formula": "BaSb2S4", "space_group": "Cmcm", "property": "refractive index and optical absorption", "method": {"name": "r²SCAN+rVV10 by independent particles, moved to HSE06's gap, without excitons, local fields, phonons or spin–orbit coupling", "program": "dft", "known_error": "In our tests on 54 crystals with direct gaps over 1.2 eV, it missed the refractive index measured below the gap by 3% on average, while Abbe numbers were about a quarter too high, and absorption near the edge was often only half the measured."}, "notes": ["If p, d or f levels of Sb form a band edge, spin–orbit coupling mixes them, which can brighten a weak or forbidden transition, though not one that parity forbids, and can shrink the spread between polarisations.", "Coordinates of k are in the reciprocal axes of the conventional cell.", "The remaining notes are on the crystal's structure and ground state.", "With spin–orbit coupling a gap in r²SCAN+rVV10 is usually too narrow, so it needn't be nearer the real one than the gap without."], "caution": "Some of these results are doubtful; see the notes after them.", "structure": {"cell": {"a": 4.035, "b": 13.116, "c": 13.584}, "sites": [["Ba", "4c", 0, 0.109, 0.25], ["Sb", "8f", 0, 0.3658, 0.0682], ["S", "4a", 0, 0, 0], ["S", "4c", 0, 0.4329, 0.25], ["S", "8f", 0, 0.2658, 0.612]], "relaxed_in": "r²SCAN+rVV10", "starting_structure": "a calculated one from the Alexandria database"}, "values": {"refractive_index_at_long_wavelengths": 3.71, "electronic_permittivity": 13.7, "refractive_index_at_589_nm": 4.13, "refractive_index_at_589_nm_by_polarisation": {"along a": 4.17, "along b": 4.0, "along c": 4.42}, "birefringence_at_long_wavelengths": 0.487, "birefringence_at_589_nm": 0.427, "abbe_number": null, "onset_of_direct_absorption_at_1_per_μm_eV": 0.82, "onset_above_band_gap_eV": 0.18, "onset_of_direct_absorption_at_10_per_μm_eV": 1.67, "direct_absorption_at_589_nm_per_μm": 28, "efficiency_of_an_ideal_solar_cell_0.5_μm_thick_by_direct_absorption_percent": 18.4}, "ground_state": {"method": "r²SCAN+rVV10", "program": "dft", "energy_above_hull_meV_per_atom": 102, "magnetic_order": "none"}, "notes_on_the_results": {"notes": ["Every transition is moved up by 0.25 eV, which makes the least direct gap 0.64 eV, as in HSE06. That is also its band gap.", "The transition across r²SCAN+rVV10's least direct gap, at the zone-boundary point k = (0, 1, 0), is weak: its Kane energy 2|p|²/m is 0.56 eV, as a mean over polarisations (0.00 along a, 1.7 along b and 0.00 along c). The first transition at that point whose mean Kane energy is 1 eV or more lies 0.56 eV higher.", "Some polarisation reaches 1 per μm at 0.68 eV, and at 1.02 eV all of them do, a spread of 0.35 eV. By axis, it is first reached at 0.95 eV along a, 0.68 eV along b and 1.02 eV along c.", "Up to 8 eV, the mean ε₂, smoothed by 0.1 eV, has peaks of 16 at 3.8 eV and 16 at 4.4 eV.", "Light of 589 nm lies above the direct gap, so the index there is the real part of a complex one, which we haven't tested and which can change fast with the wavelength. The mean index doesn't rise from 656 nm to 486, where it is 4.42 and 4.01, so it has no Abbe number.", "Sunlight (AM1.5G) offers 61.2 mA/cm² above the band gap of 0.64 eV, of which a film 500 nm thick on a mirror, with no reflection at its front, absorbs 55.3. With only the radiative loss of a perfect absorber with that gap, a film's efficiency would be 18.4%.", "Spin–orbit coupling, which is left out, narrows the least direct gap by 0.12 eV, and may move the onsets by as much.", "The onsets share the error of HSE06's gap. In our tests on 27 semiconductors to which it gave under 1 eV, HSE06 missed the measured gap by 0.2 eV on average.", "The remaining notes are on the crystal's structure and ground state.", "The crystal lies 102 meV per atom above another structure of this formula, a measured one (COD 1536099) in space group P2_1/c.", "In r²SCAN+rVV10, a gap as narrow as this crystal's is often half the real one, or less."]}, "run_times": {"this_property": ["HSE06 single point with band energies (14 atoms, 40 k-points, bands at 4 k-points): 39 s on 16 vCPUs (Intel Xeon).", "r²SCAN+rVV10 single point with independent-particle optics (14 atoms, 96 k-points, 140 bands, k·p interpolation between the k-points): 1.7 min on 4 vCPUs (Intel Xeon).", "r²SCAN+rVV10 single point with independent-particle optics (14 atoms, 96 k-points, 1 k-point for the optics, 28 empty bands): 55 s on 4 vCPUs (Intel Xeon).", "Together these used 21 vCPU-minutes."]}}